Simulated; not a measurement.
{"formula": "CaMg6Zr", "space_group": "P-6m2", "property": "electric field gradients and quadrupole couplings", "method": {"name": "r²SCAN", "program": "dft", "known_error": "In our tests on 74 crystals, 83 quadrupole couplings of various elements lay typically 10% from the measured ones, and within 25% four times in five, though small ones can be far off."}, "notes": ["The gradients are for atoms at rest. Vzz is the tensor's principal value of largest size. A coupling is the size of eQVzz/h, for the isotope's tabulated quadrupole moment Q (Stone, IAEA, INDC(NDS)-0833, 2021). A site's number counts its element's sites in the structure's order."], "caution": "Some of these results are doubtful; see the notes after them.", "values": {"sites": {"Ca": {"Vzz_1e21_V_per_m2": 0.32, "asymmetry": 0.0, "isotope": "43Ca", "quadrupole_coupling_size_MHz": 0.313, "highest_NQR_line_MHz": 0.067}, "Mg1": {"Vzz_1e21_V_per_m2": -0.95, "asymmetry": 0.27, "Vzz_axis": "along c", "isotope": "25Mg", "quadrupole_coupling_size_MHz": 4.55, "highest_NQR_line_MHz": 1.35}, "Mg2": {"Vzz_1e21_V_per_m2": -1.74, "asymmetry": 0.3, "Vzz_axis": "at right angles to c (towards a neighbouring Zr)", "isotope": "25Mg", "quadrupole_coupling_size_MHz": 8.37, "highest_NQR_line_MHz": 2.47}, "Zr": {"Vzz_1e21_V_per_m2": 6.12, "asymmetry": 0.0, "isotope": "91Zr", "quadrupole_coupling_size_MHz": 26.0, "highest_NQR_line_MHz": 7.81}}}, "structure": {"cell": {"a": 6.558, "c": 5.128}, "sites": [["Ca", "1a", 0, 0, 0], ["Mg", "3j", 0.4962, 0.5038, 0], ["Mg", "3k", 0.8262, 0.1738, 0.5], ["Zr", "1d", "1/3", "2/3", 0.5]], "relaxed_in": "r²SCAN", "starting_structure": "a calculated one from the Alexandria database"}, "ground_state": {"method": "r²SCAN", "program": "dft", "energy_above_hull_meV_per_atom": 75, "magnetic_order": "none"}, "notes_on_the_results": {"notes": ["At Ca and Zr, a coarser mesh of k-points may change the gradient by up to a quarter, or by 0.04 × 10²¹ V/m² where it is small.", "The remaining notes are on the crystal's structure and ground state.", "Another structure of this formula, one from the Materials Project in space group P4/mmm, lies 9 meV per atom below the crystal."]}, "run_times": {"this_property": ["r²SCAN single point with electric field gradients (8 atoms, 2,704 k-points): 14 s on 16 vCPUs (Intel Xeon).", "r²SCAN single point with electric field gradients (8 atoms, 1,300 k-points): 36 s on 4 vCPUs (Intel Xeon).", "Together these used 6.1 vCPU-minutes."]}}